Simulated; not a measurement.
{"defect": "Se in place of Si", "passivant": "H", "place": "3.5 Å into the Si₀.₇₅Ge₀.₂₅ from interface 1, strained Si₀.₇₅Ge₀.₂₅(001) under SiO₂", "stack": "SiO₂ on strained Si₀.₇₅Ge₀.₂₅(001)", "series": ["H beside an impurity on one Si site of Si₀.₇₅Ge₀.₂₅ (at Si88) in a stack of SiO₂ on strained Si₀.₇₅Ge₀.₂₅(001), by the impurity"], "model": "The clean cell has 208 atoms and is 10.9 × 10.9 Å in the plane. It repeats 18 Å of Si₀.₇₅Ge₀.₂₅ and 12 Å of amorphous SiO₂, with no vacuum. In the plane the Si₀.₇₅Ge₀.₂₅ has r²SCAN's lattice constant of Si (a = 5.444 Å). The alloy is ordered, but its atoms that bond to the film's anions are all Si, and so are those that bear H. Its band edges are those of a 16-atom cell of another order, which in r²SCAN lay within 0.06 eV (about 10% of the gap) of the mean of six random 64-atom ones. The film is one small, fully bonded network of about 2.2 g/cm³, which stands in for the glass. The channel's atoms with one, two and three bonds to O number 2, 5 and 2 at interface 1, and 2, 5 and 0 at interface 2. The cell has the bonds of a model of SiO₂ on Si(001). That is one of 48 networks that were annealed by switching bonds under a model of springs, with six H atoms on chosen sorts of site. The learned potential PET-MAD relaxed the lowest, and r²SCAN chose among eight for a low energy, a clean gap, a small field in the channel and a usual density. The cell was aged until 47 anneals and pushes with PET-MAD proposed nothing that r²SCAN put 0.01 eV lower. r²SCAN then relaxed its atoms and its period. A real interface has many local structures, and this is only one. The disorder of so small a cell leaves a built-in field of about 0.5 V/nm in the film, in HSE06, which shifts its levels with depth. The alloy's order has two planes of pure Si and two of half Ge in turn, which a trend with depth will follow. The three planes beside interface 2 have no Ge.", "method": "Plane-wave PAW DFT in our DFT code, with waves that fade out about a cutoff of 510 eV and end at 561, the one k-point (¼, ¼, ¼) and 0.01 eV of Gaussian smearing. The meta-GGA r²SCAN and the screened hybrid HSE06 each relaxed all the atoms, at a fixed lattice. The learned potential PET-MAD, which knows no charge, relaxed 46 starts of the bare defect and 84 with the passivant, and proposed their forms. Rough neutral single points, and then the relaxed states' orbitals, suggested which charges could be stable with the Fermi level between about -0.2 and 1.2 eV on HSE06's scale below. No charge past ±4 was tried, nor past ±2 in a cell that differs from the clean one only by an O atom or an added H. r²SCAN relaxed the likeliest forms, and any that were built by rule, with the charge +2, +1, 0, −1 or −2 when bare and +3, +2, +1, 0 or −1 with the passivant. In each charge that the bare defect or the passivated one held, it also relaxed any new form among the lowest two that another learned potential found from those forms and 32 or more distortions. For the bare and the passivated defect that search had two rounds, whose starts and forms are counted together, repeats included. The second had more and other distortions, and handed up to twice as many forms to r²SCAN. HSE06 relaxed the lowest of them, and further starts. Each charge's lowest state was then solved again with a free spin and a search for lower electronic states. A charge counts only if it stays at the defect, and its periodic images are removed by this study's own solution of Komsa and Pasquarello's model for layered dielectrics. The single points are only of the charges that HSE06 holds. So small a cell can't show a shallow level. A layer's band edges are calculated apart, in the same functional on a k-mesh, and lined up by the potential at its inner atoms. They are the bulk material's, and lack a thin layer's confinement, though a monolayer's are those of the lone sheet. A crystal's have r²SCAN's shift from spin–orbit coupling, which nothing else has, and a glass's lie in the tails of its bands. No energy has vibrations or temperature.", "known_errors": "Against 10 measured activation energies of H₂'s reaction with dangling bonds and of the H's loss, with zero-point terms, HSE06 was 0.35 eV off on average (16% of their size). That missed our marks, but beat predicting no change between like cases. The others' mean misses were: HISS 0.36 eV (17%), r²SCAN 0.39 eV (18%). At the Si and Ge of a channel, its barriers counted from H₂ in the gas were on average 0.33 eV too low (21%), and its energies to free an H atom 0.48 eV too high (18%). Some of the measured barriers count from H₂ dissolved in the oxide, which could move that first error by 0.1 eV (6%) either way. Those are all in Si, SiGe, SiC or SiO₂, and no other material's, passivant's or step's energy was checked. r²SCAN's anharmonic X–H stretches were on average 2.6% from 12 measured ones, some of them on free surfaces. That failed our check, as it did no better between like cases than predicting no change. Against 10 measured levels of dangling bonds at Si and SiC under SiO₂, HSE06 was 0.58 eV off on average (28% of the gap). That failed our check, as it did no better between like cases than predicting no change. On Si its +1/0 levels were on average 0.31 eV too low (28%), and its 0/−1 levels 0.13 eV too high (12%). On SiC those of a C adatom over a second-layer C, which may not be the measured centre, were 2.01 eV too high (62%). Against 46 measured levels of main-group defects in bulk crystals, placed in the middle of such stacks' channels, HSE06 gave a value for 43, and was 0.13 eV off on average (7% of the gap). That missed our marks, but beat predicting no change between like cases. Against 24 measured levels of transition metals placed likewise, HSE06 was 0.18 eV off on average (13% of the gap). That passed our check. Against 9 measured levels in insulators, which are less surely assigned, HSE06 gave a value for 7, and was 0.54 eV off on average (8% of the insulator's calculated gap), mostly too low. That missed our marks, but beat predicting no change between like cases. Against 36 measured valence offsets at insulators, HSE06 was 0.73 eV off on average (36% of their size), mostly too low. That missed our marks, but beat predicting no change between like cases. HSE06's isotropic hyperfine couplings were a median of 22% from 9 measured ones. That missed our marks, but beat predicting no change between like cases. A 4×4 k-mesh moved r²SCAN's formation energies of seven defects by up to 0.03 eV (about 1%) in a stack on Si that is 12 Å wide, and a Si vacancy's by 0.18 eV (about 5%) in one of 11 Å. The search for forms had one round unless the method says two, and it can miss a lower one, above all in a glass. After one round, a harder search put some charge over 0.1 eV lower in r²SCAN in 18 of 70 random defects, by 0.55 eV on average (19% of those formation energies) and up to 1.3. After two, a third round did so in 8 of 50 others, by 0.47 eV on average (23% of those formation energies) and up to 1.0. A state with fewer than two unpaired electrons had our DFT code's light search for lower electronic states, and its standard one lowered none of 180 such states. In 139 defects, VASP's r²SCAN levels on the same structures differed by 0.02 eV on average (0.8% of the first layer's HSE06 gap). In 73 cases drawn at random, a wider search from another seed found a passivated form over 0.1 eV lower in r²SCAN for 21, by up to 3.44 eV (74% of its binding energy). In 69 cases, VASP's r²SCAN binding energy on the same structures differed by 0.03 eV on average (0.5%).", "notes": ["The lone interstitial: In HSE06's charge +1 it brings the new bonds Si55–H209 and Ge61–H209. In HSE06's charge −1 it brings the new bond Si64–H209.", "With the passivant: At a level outside the gap of Si₀.₇₅Ge₀.₂₅, one of the two charges would in time give its carrier to those bands. It stays at the defect here, since this thin cell's gap is wider or its own atoms hold it."], "conventions": "Edges, levels and orbitals count from each functional's own valence edge of Si₀.₇₅Ge₀.₂₅, where that layer comes nearest to the bare defect, though a lone interstitial inside that layer counts from the edge at its own place. A built-in field makes that edge vary with depth, which moves any energy that changes the charge. A binding energy is what it takes to remove the passivant, and a reaction energy is negative where passivation gives energy off. An energy at an edge or at mid-gap has the Fermi level there in Si₀.₇₅Ge₀.₂₅, and each defect in its lowest held charge. Atoms keep their numbers in the clean stack, added ones follow those, and z runs across the layers. Each near atom is at its periodic image nearest the defect, so a bond may cross the cell's edge. An IAO charge is an atom's charge in our DFT code's intrinsic atomic orbitals.", "band_edges_eV": {"HSE06": {"Si₀.₇₅Ge₀.₂₅": {"valence": 0.0, "conduction": 0.91}, "amorphous SiO₂": {"valence": -3.73, "conduction": 3.74}}, "HISS": {"Si₀.₇₅Ge₀.₂₅": {"valence": 0.0, "conduction": 1.17}, "amorphous SiO₂": {"valence": -4.26, "conduction": 4.29}}, "TASK": {"Si₀.₇₅Ge₀.₂₅": {"valence": 0.0, "conduction": 0.84}, "amorphous SiO₂": {"valence": -3.55, "conduction": 4.94}}, "r²SCAN": {"Si₀.₇₅Ge₀.₂₅": {"valence": 0.0, "conduction": 0.57}, "amorphous SiO₂": {"valence": -3.13, "conduction": 3.23}}, "G₀W₀ from HSE06, in the bulk crystal, on HSE06's scale, with no like correction to the defect's levels": {"known_error": "G₀W₀'s edges aren't shown to be better than the hybrids'. It has no vertex terms or vibrations, its gap of Si is 1.41 eV, or 26% over the 1.12 measured at room temperature, and a start from r²SCAN made seven crystals' gaps 6 to 15% narrower.", "Si₀.₇₅Ge₀.₂₅": {"valence": -0.55, "conduction": 0.63}}}, "binding_energy_eV": {"against a free H atom": {"with both in charge +1": {"HSE06": 2.53, "HISS": 2.69, "r²SCAN": 2.51}, "with both in charge 0": {"HSE06": 2.31, "HISS": 2.53, "r²SCAN": 2.35}, "at the valence edge": {"HSE06": 2.4, "HISS": 2.37, "r²SCAN": 2.51}, "at mid-gap": {"HSE06": 2.53, "HISS": 2.69, "r²SCAN": 2.51}, "at the conduction edge": {"HSE06": 2.31, "HISS": 2.53, "r²SCAN": 2.35}}, "against interstitial H, as found at one place 8.3 Å into the Si₀.₇₅Ge₀.₂₅": {"at the valence edge, where HSE06 gives that the charge +1": {"HSE06": 1.24, "r²SCAN": 1.46}, "at mid-gap, where HSE06 gives that the charge −1": {"HSE06": 1.83, "r²SCAN": 1.67}, "at the conduction edge, where HSE06 gives that the charge −1": {"HSE06": 1.15, "r²SCAN": 1.23}}}, "reaction_energy_at_mid-gap_eV": {"exchanging atoms with H₂ molecules": {"HSE06": -0.27, "HISS": -0.43, "r²SCAN": -0.17}}, "effect on the gap of Si₀.₇₅Ge₀.₂₅": {"bare, it has a deep level in the gap; with the passivant, it has a deep level in the gap": ["HSE06", "HISS", "TASK", "r²SCAN"]}, "lowest_held_charges_as_the_Fermi_level_rises_through_that_gap": {"bare": {"HSE06": ["+2", "+1", "0"], "HISS": ["+2", "+1", "0"], "TASK": ["+1", "0"], "r²SCAN": ["+1", "0"]}, "passivated": {"HSE06": ["+1", "0"], "HISS": ["+1", "0"], "TASK": ["+1", "0"], "r²SCAN": ["+1", "0"]}}, "charge_transition_levels_eV": {"bare": {"+2/+1": {"HSE06": 0.13, "HISS": 0.31, "TASK": -0.15, "r²SCAN": -0.14}, "+1/0": {"HSE06": 0.67, "HISS": 0.98, "TASK": 0.61, "r²SCAN": 0.41}}, "passivated": {"+1/0": {"HSE06": 0.89, "HISS": 1.13, "TASK": 0.58, "r²SCAN": 0.57}, "0/−1": {"HSE06": 1.05, "HISS": 1.38, "TASK": 0.95, "r²SCAN": 0.81}}}, "agreement_of_the_functionals": {"spread_of_the_binding_energy_at_mid-gap": "0.18 eV, or 7% of HSE06's binding energy", "all_give_the_reaction_with_the_elements_one_sign": true}, "bare_at_mid-gap_in_HSE06": [{"charge": "+1", "net_spin_moment_mu_B": 1, "atoms": [{"atom": "Se209", "bonds_angstrom": {"Si75": 2.463, "Si80": 2.464, "Si96": 2.475, "Ge91": 2.777}, "bond_angles_degrees": [104.7, 106.9, 108.9, 110.9, 111.3, 113.7], "iao_charge": 0.01}, {"atom": "Ge91", "bonds_angstrom": {"Si81": 2.328, "Si102": 2.341, "Si99": 2.363, "Se209": 2.777}, "bond_angles_degrees": [101.4, 105.6, 107.5, 109.5, 112.8, 118.7], "iao_charge": -0.2, "iao_charge_in_the_clean_stack": -0.21}], "new_bonds_angstrom": {"Si75–Se209": 2.46, "Si80–Se209": 2.46, "Ge91–Se209": 2.78, "Si96–Se209": 2.48}, "largest_move_of_a_host_atom_angstrom": {"within 5 Å": 0.29, "beyond": 0.14}, "hirshfeld_spins": {"Ge91": 0.3, "Se209": 0.09, "Si96": 0.08}, "hyperfine_couplings_MHz": [{"atom": "Se209", "isotope": "Se-77", "isotropic": 1747.1, "principal_values": [1724.0, 1751.4, 1766.0]}, {"atom": "Ge91", "isotope": "Ge-73", "isotropic": -118.3, "principal_values": [-153.3, -101.0, -100.5]}, {"atom": "Si96", "isotope": "Si-29", "isotropic": -48.3, "principal_values": [-68.4, -38.7, -37.9]}, {"atom": "Si99", "isotope": "Si-29", "isotropic": -21.6, "principal_values": [-26.3, -20.1, -18.5]}], "localised_orbitals": [{"eV": 0.01, "spin": "up", "filling": 1.0, "share_on_the_near_atoms": 0.67, "largest_shares": {"Ge91": 0.26, "Se209": 0.1, "Si96": 0.07, "Si80": 0.04}}], "included_correction_for_periodic_images_eV": 0.02}], "passivated_in_HSE06": [{"charge": "+1", "net_spin_moment_mu_B": 0, "atoms": [{"atom": "Se209", "bonds_angstrom": {"Si80": 2.357, "Si75": 2.368, "Ge91": 2.489}, "bond_angles_degrees": [112.3, 113.0, 114.5], "iao_charge": -0.06}, {"atom": "H210", "bonds_angstrom": {"Si96": 1.476}, "iao_charge": -0.1}], "new_bonds_angstrom": {"Si75–Se209": 2.37, "Si80–Se209": 2.36, "Ge91–Se209": 2.49, "Si96–H210": 1.48}, "largest_move_of_a_host_atom_angstrom": {"within 5 Å": 0.61, "beyond": 0.39}, "included_correction_for_periodic_images_eV": 0.01, "near_atoms_angstrom": {"Se209": [0.46, -0.41, -0.97], "H210": [-0.26, 0.48, 1.08], "Si96": [-1.38, 1.43, 1.2], "Ge91": [1.86, -1.73, 0.61], "Si80": [-1.04, -1.75, -2.2], "Si75": [1.75, 1.08, -2.27], "Si87": [-2.44, 2.45, -0.62], "Si104": [-0.06, 2.94, 2.22], "Ge103": [-2.7, 0.18, 2.64], "Si83": [2.9, 2.42, -0.75], "Ge95": [-3.6, -1.25, 0.79], "O196": [0.6, 2.12, 3.47], "O191": [0.11, -0.47, 4.1], "Ge71": [-2.36, -0.2, -3.45], "Si72": [0.25, 2.41, -3.49], "Si131": [1.2, 0.75, 4.09], "Si70": [0.35, -3.09, -3.49], "Si125": [-1.44, -0.92, 4.39], "Ge67": [3.17, -0.3, -3.53]}}, {"charge": "0", "net_spin_moment_mu_B": 1, "atoms": [{"atom": "Se209", "bonds_angstrom": {"Si75": 2.296, "Si80": 2.318, "Ge91": 2.809}, "bond_angles_degrees": [107.0, 114.0, 117.3], "iao_charge": -0.18}, {"atom": "H210", "bonds_angstrom": {"Si96": 1.475}, "iao_charge": -0.09}, {"atom": "Ge91", "bonds_angstrom": {"Si81": 2.347, "Si102": 2.35, "Si99": 2.36, "Se209": 2.809}, "bond_angles_degrees": [98.8, 99.3, 105.2, 112.7, 115.4, 121.1], "iao_charge": -0.23, "iao_charge_in_the_clean_stack": -0.21}], "new_bonds_angstrom": {"Si75–Se209": 2.3, "Si80–Se209": 2.32, "Ge91–Se209": 2.81, "Si96–H210": 1.48}, "largest_move_of_a_host_atom_angstrom": {"within 5 Å": 0.55, "beyond": 0.44}, "hirshfeld_spins": {"Ge91": 0.35, "Se209": 0.12, "Si102": 0.07, "Si99": 0.06}, "hyperfine_couplings_MHz": [{"atom": "Se209", "isotope": "Se-77", "isotropic": 797.6, "principal_values": [755.0, 761.7, 876.1]}, {"atom": "Ge91", "isotope": "Ge-73", "isotropic": -210.8, "principal_values": [-248.1, -193.0, -191.3]}, {"atom": "Si99", "isotope": "Si-29", "isotropic": -43.3, "principal_values": [-52.2, -39.8, -37.9]}, {"atom": "Si97", "isotope": "Si-29", "isotropic": -38.6, "principal_values": [-44.3, -36.0, -35.6]}], "localised_orbitals": [{"eV": 0.5, "spin": "up", "filling": 1.0, "share_on_the_near_atoms": 0.58, "largest_shares": {"Ge91": 0.29, "Se209": 0.14, "Si102": 0.06, "Si99": 0.05}}], "included_correction_for_periodic_images_eV": 0.0}, {"charge": "−1", "net_spin_moment_mu_B": 0, "atoms": [{"atom": "Se209", "bonds_angstrom": {"Si75": 2.272, "Si80": 2.308}, "bond_angles_degrees": [121.0], "iao_charge": -0.23}, {"atom": "H210", "bonds_angstrom": {"Si96": 1.482}, "iao_charge": -0.08}], "new_bonds_angstrom": {"Si75–Se209": 2.27, "Si80–Se209": 2.31, "Si96–H210": 1.48}, "largest_move_of_a_host_atom_angstrom": {"within 5 Å": 0.49, "beyond": 0.44}, "localised_orbitals": [{"eV": 0.55, "spin": "both", "filling": 1.0, "share_on_the_near_atoms": 0.54, "largest_shares": {"Ge91": 0.3, "Se209": 0.13, "Si99": 0.07, "Si102": 0.06}}], "included_correction_for_periodic_images_eV": 0.06}], "hydrogen's_vibrations_in_r²SCAN": {"charge": "+1", "stretches_with_only_that_bond's_atoms_moving_per_cm": [{"bond": "Si96–H210", "length_angstrom": 1.479, "with_H": {"harmonic": 2211, "anharmonic_fundamental": 2137}, "with_D": {"harmonic": 1591, "anharmonic_fundamental": 1552}}], "harmonic_modes_of_its_H_with_all_other_atoms_held_per_cm": [547, 701, 2188], "their_zero_point_energy_eV": {"H": 0.213, "D": 0.151}}, "higher_forms_with_the_passivant": {"charge +1": {"HSE06": [{"eV_higher": 0.2, "net_spin_moment_mu_B": 0, "new_bonds_angstrom": {"Si75–Se209": 2.38, "Si80–Se209": 2.38, "Ge91–H210": 1.52, "Si96–Se209": 2.43}}], "r²SCAN": [{"eV_higher": 0.12, "net_spin_moment_mu_B": 0, "new_bonds_angstrom": {"Si75–Se209": 2.38, "Si80–Se209": 2.39, "Ge91–H210": 1.52, "Si96–Se209": 2.44}}, {"eV_higher": 0.2, "net_spin_moment_mu_B": 0, "new_bonds_angstrom": {"Si75–Se209": 2.49, "Si80–H210": 1.47, "Ge91–Se209": 2.49, "Si96–Se209": 2.39}}, {"eV_higher": 1.53, "net_spin_moment_mu_B": 0, "new_bonds_angstrom": {"Si80–Se209": 2.5, "Ge91–Se209": 2.55, "Si96–Se209": 2.48, "Se209–H210": 1.61}}]}, "charge 0": {"HSE06": [{"eV_higher": 0.22, "net_spin_moment_mu_B": 1, "new_bonds_angstrom": {"Si75–Se209": 2.3, "Si80–Se209": 2.33, "Ge91–H210": 1.52}}], "r²SCAN": [{"eV_higher": 0.18, "net_spin_moment_mu_B": 1, "new_bonds_angstrom": {"Si75–Se209": 2.31, "Si80–Se209": 2.33, "Ge91–H210": 1.52}}, {"eV_higher": 1.17, "net_spin_moment_mu_B": 1, "new_bonds_angstrom": {"Si80–Se209": 2.5, "Ge91–Se209": 2.57, "Si96–Se209": 2.5, "Se209–H210": 1.6}}]}, "charge −1": {"r²SCAN": [{"eV_higher": 1.03, "net_spin_moment_mu_B": 0, "new_bonds_angstrom": {"Si80–Se209": 2.53, "Ge91–Se209": 2.58, "Si96–Se209": 2.52, "Se209–H210": 1.59}}]}}, "charges_tried_and_not_held_with_the_passivant": {"r²SCAN": {"+3": "a hole lay in the stack's own filled states, wholly or in part", "+2": "a hole lay in the stack's own filled states, wholly or in part"}}, "run_times": ["r²SCAN relaxation in our DFT code, 25 runs (208 to 209 atoms): 37 to 507 s each on 16 vCPUs (AMD EPYC, AMD EPYC 9755, AMD EPYC 9R45, Intel Xeon, Intel Xeon 6975P-C, Intel Xeon Platinum 8488C).", "search of the defect's forms with the learned potential PET-MAD, 6 runs (208 to 209 atoms): 137 to 395 s each on 16 vCPUs (AMD EPYC, Intel Xeon).", "r²SCAN single point with a search for lower states in our DFT code, 4 runs (208 to 209 atoms): 89 to 239 s each on 16 vCPUs (AMD EPYC, AMD EPYC 9R45, Intel Xeon 6975P-C).", "r²SCAN rough single points on the proposed forms in our DFT code, 18 runs (208 to 209 atoms): 32 to 177 s each on 16 vCPUs (AMD EPYC, AMD EPYC 9755, Intel Xeon, Intel Xeon 6975P-C, Intel Xeon Platinum 8488C).", "r²SCAN relaxation in our DFT code, 47 runs (208 to 209 atoms): 11 to 32 s each on one H100.", "relaxations with a learned potential, and not DFT, 18 runs (208 to 209 atoms): 4 to 13 s each on one shared H100.", "r²SCAN single point with a search for lower states in our DFT code, 6 runs (208 to 209 atoms): 11 to 18 s each on one H100.", "HSE06 relaxation in our DFT code, 8 runs (208 to 209 atoms): 219 to 1,357 s each on 16 vCPUs (AMD EPYC, AMD EPYC 9755, AMD EPYC 9R45, Intel Xeon, Intel Xeon 6975P-C).", "HSE06 single point with a search for lower states in our DFT code, 7 runs (208 to 209 atoms): 33 to 42 s each on one H100.", "HSE06 relaxation in our DFT code, 8 runs (208 to 209 atoms): 18 to 35 s each on one H100.", "HISS single point with a search for lower states in our DFT code, 6 runs (208 to 209 atoms): 46 to 73 s each on one H100.", "HISS single point with a search for lower states in our DFT code (208 atoms): 58 s on one H200.", "TASK single point with a search for lower states in our DFT code, 6 runs (208 to 209 atoms): 12 to 18 s each on one H100.", "TASK single point with a search for lower states in our DFT code (208 atoms): 91 s on 16 vCPUs (AMD EPYC).", "r²SCAN displacements of hydrogen in our DFT code (209 atoms): 461 s on 16 vCPUs (Intel Xeon 6975P-C).", "HSE06 single point with a search for lower states in our DFT code, 3 runs (209 atoms): 539 to 1,024 s each on 32 vCPUs (AMD EPYC 9755, Intel Xeon)."]}